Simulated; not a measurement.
{"film": "amorphous In–Zn oxide (In:Zn = 1:5)", "defect": "an oxygen vacancy", "method": "Plane-wave PAW DFT in VASP 6.6.1, with the potentials In_d, Ga_d_GW, Zn, O and H, at 450 eV, in a periodic amorphous cell of about 72 metal atoms, made self-consistent at the one k-point (¼, ¼, ¼). Each run begins with a rough one in PBEsol, which in a charged cell gives a BRMIX warning, as it starts from neutral atoms. Every run is a single point at a structure that r²SCAN relaxed in our DFT code, in a cell that a learned potential had quenched. A defect's structure is a minimum from a search about one site. It needn't be the lowest there, nor its charge the stable one. The cell has one defect for about 100 O, and a uniform background cancels any charge. Its O are matched to the perfect film's by the least movement, which also names any vacant site, and a distance from the defect is from the nearest of that site and its H. r²SCAN and LAK are meta-GGAs, and HSE06 is a screened hybrid. A quadrupole coupling, as NMR sees it, is C_Q = eQV_zz/h, where V_zz is the largest principal value in size of the electric field gradient at the nucleus, with the atoms at rest and no spin. η is that tensor's asymmetry, from 0 to 1, and near 1 the sign of C_Q means little. Q is 2.85783 for ²H, −25.58 for ¹⁷O, 772 for ¹¹⁵In, 107 for ⁷¹Ga and 122 for ⁶⁷Zn, in mb (Pyykkö, Mol. Phys. 116, 1328, 2018), the last good to 8%. The cores are frozen, so their polarisation is left out. The atoms described are any H, any hydroxyl's O, the nearest metal to any H on metal and, where electrons are trapped, the nearby metal or pair of metals whose spheres gain most s electrons in r²SCAN. Beside an H, those must also match the metals that hold the electrons in our DFT code. If that leaves no O or no metal, the most changed one is added, which is that within 4 Å whose 1s level the defect moves most, up or down. In, Ga and Zn count as bonded to O within 2.65, 2.35 and 2.5 Å, and to H within 2.45, 2.2 and 2.25, and H to O within 1.3.", "film's_making": "The film is modelled by 6 cubic, periodic and stoichiometric cells of 150 atoms, with no surface and no hydrogen of their own. A learned potential cooled each from a melt, at 30 K/ps from 1,900 to 700 K, at no pressure. Most compositions were cooled more slowly, but those like this one then tend to crystallise. 2 more of this film's cells were dropped for beginning to crystallise. r²SCAN relaxed the cells to zero pressure, though a cube keeps a shear stress of about 1 GPa, and aged them: it put a vacancy (neutral, and +2) or a proton at each O, or a hydride beside each metal atom, relaxed, undid that and relaxed again, and kept any form that was over 0.04 eV lower with no O–O or metal–metal bond. A wider search can still find lower ones. A sputtered or ALD film isn't made so, and its structure may differ.", "known_errors": "Against PySCF's r²SCAN with all electrons in 11 small molecules, the gradients at In, Ga and Zn were on average 10 to 12% too small with the usual potentials, and 2 to 4% with semicore ones, which free the next s and p shells. With either they were about 4% too small at O, and 3% too large at H. In four cells of amorphous InGaZnO₄, semicore potentials raised In's by 10%, Ga's by 9% and Zn's by 4%. No value here is corrected for that. In five defects' cells with the usual potentials, a cutoff of 600 eV or four k-points moved an element's in r²SCAN by under 1% on average. No larger cell was tried, and no second code has repeated a film.", "lab_check": "Against seven measured couplings of Zn, Ga and O in crystalline oxides and hydroxides, r²SCAN's median miss was 20%, which misses our bar of 15%, LAK's 20% and HSE06's 18%. r²SCAN's were 20 to 26% too small at three Ga, 43% at the one Zn, and up to 17% too large at three O. With semicore potentials, which we tried afterwards, its median miss was 18%. We found none at In or H, or in a film.", "series": "Quadrupole couplings: oxygen vacancies in amorphous In–Zn oxide (In:Zn = 1:5)", "cell": {"name": "cell 6, site 99", "atoms_with_no_defect": "In12 Zn60 O78", "side_Å": 12.22, "film's_density_g/cm³": 5.92}, "charge": "0", "metals_about_the_vacant_site_in_the_perfect_film": "InZn3", "atoms_within_4_Å_of_the_defect_or_described_below,_by_their_numbers_in_this_cell,_xyz_in_Å": "the vacant site: 0.00 0.00 0.00; Zn 55: -0.46 -1.16 0.35; Zn 22: -0.62 1.25 0.57; Zn 36: -0.68 -0.18 -2.00; In 3: 2.31 1.23 -0.29; O 134: 0.71 2.52 -0.38; O 129: -1.70 -1.71 -1.11; O 148: 0.63 -2.56 1.05; O 124: 2.54 -0.63 -1.15; O 96: 2.41 0.28 1.65; O 145: -0.36 1.61 2.49; O 130: -0.98 1.68 -2.45; O 106: -2.29 2.21 0.45; O 146: 0.62 -1.34 -2.91; In 9: 2.72 -1.76 0.95; Zn 54: 1.18 0.59 3.12; Zn 37: 2.07 -2.38 -1.91; Zn 69: 0.68 2.71 -2.45; Zn 19: 0.06 -2.57 2.97; Zn 25: 2.27 -0.17 -3.23; Zn 26: -2.25 2.99 -1.30", "about_this_form": ["In r²SCAN this form's highest filled level lies 0.3 to 0.7 eV under the conduction edge. ", "The perfect film here is a lower form of the cell, to which the search for this defect led.", "The film doesn't go back once this defect is undone, so its changes include a lasting rearrangement."], "nuclei": [{"nucleus": "¹⁷O of atom 148", "is": "the most changed O within 4 Å", "neighbours_(and_how_many_O_each_metal_has)": "Zn at 1.91 Å (2 O), Zn at 2.00 Å (4 O), Zn at 2.09 Å (4 O), In at 2.24 Å (6 O)", "from_the_defect_Å": 2.84, "in_the_perfect_film": "Zn at 1.96 Å (4 O), Zn at 2.03 Å (4 O), Zn at 2.03 Å (4 O), In at 2.16 Å (5 O)", "moved_from_there_Å": 0.23, "in_the_perfect_film_in_r²SCAN": {"C_Q_MHz": 2.13, "η": 0.52}, "C_Q_MHz": {"r²SCAN": -1.33, "LAK": -1.25, "HSE06": -1.29}, "η": {"r²SCAN": 0.4, "LAK": 0.47, "HSE06": 0.52}}, {"nucleus": "⁶⁷Zn of atom 55", "is": "a metal with a share of the trapped electrons", "neighbours": "O at 1.91 and 1.99 Å; nearest metal Zn at 2.43 Å", "from_the_defect_Å": 1.3, "in_the_perfect_film": "O at 1.96, 1.97, 2.00 and 2.05 Å; nearest metal Zn at 2.77 Å", "moved_from_there_Å": 0.7, "s_electrons_gained_in_r²SCAN": 0.15, "in_the_perfect_film_in_r²SCAN": {"C_Q_MHz": 21.7, "η": 0.68}, "C_Q_MHz": {"r²SCAN": 45.0, "LAK": 45.9, "HSE06": 46.2}, "η": {"r²SCAN": 0.42, "LAK": 0.42, "HSE06": 0.45}}, {"nucleus": "⁶⁷Zn of atom 22", "is": "a metal with a share of the trapped electrons", "neighbours": "O at 1.93, 1.98 and 2.07 Å; nearest metal Zn at 2.43 Å", "from_the_defect_Å": 1.5, "in_the_perfect_film": "O at 1.89, 1.94, 1.94 and 2.03 Å; nearest metal Zn at 2.84 Å", "moved_from_there_Å": 0.45, "s_electrons_gained_in_r²SCAN": 0.06, "in_the_perfect_film_in_r²SCAN": {"C_Q_MHz": 19.6, "η": 0.89}, "C_Q_MHz": {"r²SCAN": -13.1, "LAK": -13.9, "HSE06": -14.4}, "η": {"r²SCAN": 0.89, "LAK": 0.84, "HSE06": 0.82}}], "other_atoms_within_4_Å": {"columns": "the atom (and its neighbours), its distance from the defect in Å, C_Q in MHz in the perfect film in r²SCAN, the same here in r²SCAN, LAK and HSE06, and η here in r²SCAN", "rows": ["Zn 36 (3 O, was 4 O) 2.11 17.9 34.8 35.2 35.1 0.56", "In 3 (4 O, was 5 O) 2.63 -182 -250 -248 -266 0.94", "O 134 (InZn3) 2.64 -2.62 -3.20 -3.12 -3.40 0.39", "O 129 (Zn4) 2.65 -1.47 -2.17 -2.03 -2.23 0.71", "O 124 (In2Zn2, was InZn3) 2.86 -2.59 4.89 4.64 5.12 0.65", "O 96 (In2Zn2) 2.93 1.64 1.48 1.42 1.54 0.20", "O 145 (InZn3) 2.99 -1.66 2.22 2.04 2.31 0.78", "O 130 (Zn4) 3.13 -3.02 -3.60 -3.52 -3.63 0.80", "O 106 (InZn2) 3.22 -3.02 -3.00 -2.82 -3.24 0.97", "O 146 (Zn4) 3.26 -1.77 1.90 -1.77 -1.94 0.98", "In 9 (6 O, was 5 O) 3.38 -123 -111 -110 -116 0.81", "Zn 54 (4 O) 3.38 14.3 13.6 13.8 13.9 0.14", "Zn 37 (4 O) 3.69 33.4 35.9 36.8 36.4 0.05", "Zn 69 (4 O) 3.72 19.7 20.0 20.4 20.4 0.53", "Zn 19 (4 O) 3.93 21.8 -12.4 -12.6 -12.9 0.24", "Zn 25 (4 O) 3.95 19.2 24.1 24.7 24.6 0.44", "Zn 26 (4 O) 3.97 19.0 23.5 24.0 23.9 0.43"]}, "run_times": ["r²SCAN ground state, with core levels and field gradients, in VASP, 2 runs (149 to 150 atoms): 358 to 406 s each on 16 vCPUs (AMD EPYC).", "LAK ground state, with core levels and field gradients, in VASP (149 atoms): 505 s on 16 vCPUs (AMD EPYC).", "HSE06 ground state, with core levels and field gradients, in VASP (149 atoms): 1,567 s on 16 vCPUs (Intel Xeon)."]}